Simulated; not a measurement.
{"material": "amorphous SiO₂/largely crystalline HfO₂ with an oxide layer of 50% Mg and 50% Zr", "family": "dipole layers between amorphous silica and largely crystalline hafnia", "design": {"dopant": "Zr", "codopant": "Mg", "share": 50}, "added_cations_1e14_per_cm2": {"Mg": 3.63, "Zr": 3.63}, "method": "Learned potentials made this structure. NEP89 quenched the two films, and PET-MAD relaxed them, and then, with every mass set to 25 u, melted the middle of the stack at 5000 K, held it at 3200 K for 4.5 ps, cooled it to 1400 K in 9 ps and then to 100 K, and relaxed it. r²SCAN at 500 eV (PAW, Γ point, dipole correction) then relaxed it for up to 12 steps, towards 0.12 eV/Å. Atoms tagged 0 stayed where the potentials put them, and those tagged 2 moved as one body. The undoped stacks' and crystalline oxides' values were calculated beforehand in the DFT code, with the same PAW files. A threshold shift is the vacuum step of a blank, which is the same stack with a layer of HfO₂, less this stack's.", "check_against_measurements": "This method missed its check: for six elements, differences between mean shifts were 0.32 V off, where 0.25 was allowed and predicting no change gives 0.44. That supports a large change's direction, and not its size. The other quantities are unchecked. No measured shift was compared for Zr.", "limits": "There is no silicon channel, gate metal or fixed charge, and the layer was put at the interface by hand. The potentials have no explicit long-range electrostatics. PET-MAD's energies favour large dipoles more than r²SCAN's do, so it probably exaggerates differences between layers. The slab's free faces can set its gap. The melt's height is fixed by an assumed volume for each oxide, which the added thickness mostly repeats.", "note": "This is one small glass. Its step scatters from glass to glass by 0.6 to 1.2 V, depending on the layer, so only the mean of many is a prediction. A state's shares are as the DFT code divides it among the atoms, and another division would give other shares.", "zero_of_the_shifts": "The blank only adds HfO₂ to HfO₂, which should shift nothing, yet its vacuum step lies 0.26 ± 0.05 V from that of the stack with no layer, for an unknown cause. So the zero of these shifts is unsure by about that much, and those from the blank were mostly more negative than the measured ones. This layer's mean shift is negative from the blank and positive from the stack with no layer, so the calculation doesn't show which way it moves a threshold.", "threshold_shift_of_all_cells_V": {"mean": -0.186, "standard_error": 0.068, "cells": 127, "mean_from_the_stack_with_no_layer": 0.075}, "r2SCAN": {"vacuum_step_hafnia_less_silica_eV": -2.954, "slab_gap_eV": 2.694, "highest_filled_state_shares": {"O": 0.92, "Si": 0.05, "Hf": 0.0, "Mg": 0.02, "Zr": 0.01}, "lowest_empty_state_shares": {"O": 0.39, "Si": 0.0, "Hf": 0.6, "Mg": 0.0, "Zr": 0.0}, "threshold_shift_V": 1.526, "largest_force_left_eV_per_angstrom": 0.074, "dopants": {"Mg": {"effective_coordination_number": 4.1, "oxygen_bond_angstrom": 1.972, "share_of_its_oxygens_on_Si": 0.43, "share_of_its_oxygens_on_Hf": 0.36}, "Zr": {"effective_coordination_number": 4.07, "oxygen_bond_angstrom": 2.004, "share_of_its_oxygens_on_Si": 0.44, "share_of_its_oxygens_on_Hf": 0.39}}, "Si_O_Si_bridges": 42, "oxygens_on_one_Si": 12, "O_O_bonds": 0}, "structure_from_the_learned_potentials": {"cell_angstrom": [10.5, 10.5, 29.0], "elements": "O Si Si Si O O O Si O O O Si Si O Si O Si Si Si O Si O O Si O O O Si Si O O O O O Si O O Si O O Si O O O O Si O O Si O O O O Si O Si O O O Si Si O O Si O O O O O O O O O O O O O O O Hf O O O Hf O O O Hf O O Hf O Hf O O O O Hf O O O Hf O O Hf O O Hf Hf Hf O O O Hf O Hf O O O O O Hf Hf Hf Hf O O O Hf Hf O O Hf O O O Hf Hf Hf O Hf O O O O O O Mg O Mg Zr O O Zr Mg O Mg O Zr O O O O Zr", "tags": "00111100000110111001000110100110001110100111110011010100111110001101111012212111111212121221211121122221122121122121221212122111122212221121222111111111111111111111", "positions_angstrom": [[3.377, 3.662, 6.088], [4.443, 4.417, 7.072], [7.259, 6.698, 9.182], [3.991, 3.527, 16.372], [5.572, 5.788, 12.849], [0.678, 4.624, 12.228], [4.053, 10.207, 8.537], [3.452, 9.07, 7.534], [10.32, 10.194, 5.902], [0.429, 7.787, 7.185], [9.6, 4.135, 7.4], [3.224, 8.371, 11.806], [3.987, 0.136, 10.081], [0.727, 4.237, 5.445], [4.878, 4.318, 12.724], [3.738, 1.726, 10.026], [9.564, 8.562, 10.306], [1.226, 7.245, 8.534], [0.24, 4.218, 8.518], [3.254, 4.644, 12.991], [5.361, 7.169, 7.017], [0.87, 9.965, 8.357], [9.397, 2.346, 5.411], [9.326, 7.986, 13.441], [0.783, 1.263, 10.218], [4.699, 8.564, 6.63], [6.25, 0.236, 13.339], [9.644, 3.925, 5.813], [10.428, 0.563, 9.032], [4.266, 7.311, 11.115], [9.33, 10.112, 9.787], [4.219, 6.012, 6.95], [7.773, 5.666, 8.044], [6.551, 6.678, 6.025], [0.818, 1.355, 11.877], [4.976, 3.73, 11.194], [10.044, 3.879, 9.941], [0.819, 9.331, 6.857], [5.163, 2.465, 16.745], [2.749, 7.837, 8.372], [1.814, 3.294, 6.291], [8.426, 7.727, 9.517], [0.907, 0.075, 12.767], [2.578, 8.192, 15.055], [5.465, 3.272, 13.779], [2.12, 3.925, 12.068], [6.019, 4.172, 6.68], [0.948, 5.666, 8.63], [5.697, 9.698, 12.288], [5.393, 10.371, 10.849], [9.992, 1.498, 7.779], [9.345, 8.515, 11.904], [1.41, 1.772, 5.881], [3.886, 3.336, 10.044], [2.364, 9.515, 6.406], [7.235, 5.285, 6.535], [7.965, 8.365, 14.221], [2.059, 2.335, 12.345], [0.485, 7.879, 9.864], [9.823, 3.875, 11.57], [5.754, 6.858, 11.642], [4.112, 3.984, 8.597], [5.928, 7.349, 8.544], [10.37, 1.303, 6.197], [6.689, 6.099, 10.565], [9.972, 2.288, 12.125], [1.483, 3.366, 7.889], [6.452, 8.272, 12.067], [2.908, 9.631, 10.804], [8.496, 4.252, 12.309], [2.516, 4.058, 10.505], [8.346, 4.826, 5.418], [3.316, 9.353, 17.727], [3.378, 5.399, 21.771], [10.377, 0.148, 21.768], [8.667, 1.825, 19.826], [6.877, 7.926, 21.581], [3.034, 2.979, 15.219], [1.52, 0.521, 15.991], [3.446, 8.136, 19.41], [0.01, 3.175, 14.879], [1.553, 1.465, 19.901], [0.025, 8.528, 14.441], [10.378, 3.925, 23.157], [1.701, 9.253, 19.681], [8.626, 2.631, 23.528], [7.262, 4.317, 18.48], [1.628, 1.262, 22.051], [5.025, 1.499, 19.898], [5.127, 7.884, 23.537], [3.378, 3.924, 23.154], [2.804, 3.768, 17.58], [5.129, 1.261, 22.051], [7.858, 2.001, 15.089], [1.636, 6.769, 19.878], [10.485, 1.583, 17.85], [3.376, 2.673, 21.568], [8.751, 0.214, 18.249], [6.902, 1.124, 18.126], [1.632, 5.072, 23.588], [3.378, 0.146, 21.765], [8.628, 6.517, 22.068], [1.627, 2.631, 23.522], [1.742, 5.79, 16.03], [1.55, 5.531, 18.114], [8.628, 10.328, 23.585], [10.378, 5.401, 21.776], [6.982, 8.246, 19.458], [10.377, 9.181, 23.164], [1.638, 0.028, 18.032], [5.188, 6.818, 19.955], [5.128, 2.63, 23.523], [10.37, 2.676, 21.57], [8.73, 5.687, 17.938], [5.128, 5.07, 23.587], [10.448, 8.151, 19.484], [10.369, 7.928, 21.582], [8.625, 7.885, 23.543], [8.662, 6.798, 19.842], [6.876, 2.674, 21.568], [5.28, 9.308, 19.264], [8.627, 1.264, 22.054], [6.693, 2.64, 19.436], [5.13, 6.513, 22.065], [6.879, 3.923, 23.156], [7.596, 9.184, 17.494], [3.473, 6.554, 18.074], [8.365, 6.164, 16.12], [4.937, 0.33, 17.807], [3.378, 9.18, 23.16], [6.88, 5.4, 21.773], [1.629, 10.326, 23.582], [0.041, 2.817, 19.477], [5.127, 10.326, 23.583], [1.625, 7.885, 23.535], [8.63, 5.072, 23.589], [5.353, 5.523, 18.318], [3.266, 2.787, 19.476], [6.878, 9.179, 23.163], [1.662, 4.069, 19.72], [1.628, 6.514, 22.065], [6.879, 0.146, 21.768], [3.376, 7.924, 21.58], [5.225, 10.482, 15.893], [6.833, 6.839, 17.993], [9.848, 6.457, 13.519], [10.244, 4.264, 18.046], [1.374, 9.839, 14.447], [2.041, 7.577, 12.504], [8.887, 3.055, 13.844], [6.067, 1.647, 14.808], [4.946, 3.97, 19.479], [10.363, 9.496, 17.905], [1.229, 2.534, 16.045], [3.58, 6.706, 16.037], [8.646, 9.477, 19.828], [4.309, 9.071, 14.931], [10.468, 6.826, 17.96], [7.231, 7.81, 15.945], [5.321, 7.598, 15.681], [3.213, 1.359, 18.038], [4.716, 4.992, 16.407], [4.21, 9.184, 12.942], [1.195, 6.804, 14.213]]}, "structure_after_r2SCAN": {"cell_angstrom": [10.5, 10.5, 29.0], "elements": "O Si Si Si O O O Si O O O Si Si O Si O Si Si Si O Si O O Si O O O Si Si O O O O O Si O O Si O O Si O O O O Si O O Si O O O O Si O Si O O O Si Si O O Si O O O O O O O O O O O O O O O Hf O O O Hf O O O Hf O O Hf O Hf O O O O Hf O O O Hf O O Hf O O Hf Hf Hf O O O Hf O Hf O O O O O Hf Hf Hf Hf O O O Hf Hf O O Hf O O O Hf Hf Hf O Hf O O O O O O Mg O Mg Zr O O Zr Mg O Mg O Zr O O O O Zr", "tags": "00111100000110111001000110100110001110100111110011010100111110001101111012212111111212121221211121122221122121122121221212122111122212221121222111111111111111111111", "positions_angstrom": [[3.377, 3.662, 6.088], [4.443, 4.417, 7.072], [7.254, 6.694, 9.174], [3.895, 3.606, 16.302], [5.522, 5.838, 12.834], [0.634, 4.668, 12.22], [4.053, 10.207, 8.537], [3.452, 9.07, 7.534], [10.32, 10.194, 5.902], [0.429, 7.787, 7.185], [9.6, 4.135, 7.4], [3.179, 8.378, 11.752], [3.948, 0.16, 10.062], [0.727, 4.237, 5.445], [4.823, 4.373, 12.701], [3.681, 1.745, 10.034], [9.55, 8.571, 10.278], [1.226, 7.245, 8.534], [0.24, 4.218, 8.518], [3.206, 4.692, 12.969], [5.361, 7.169, 7.017], [0.87, 9.965, 8.357], [9.397, 2.346, 5.411], [9.238, 8.041, 13.4], [0.767, 1.287, 10.212], [4.699, 8.564, 6.63], [6.183, 0.261, 13.321], [9.644, 3.925, 5.813], [10.428, 0.563, 9.032], [4.229, 7.322, 11.07], [9.322, 10.119, 9.77], [4.219, 6.012, 6.95], [7.773, 5.666, 8.044], [6.551, 6.678, 6.025], [0.777, 1.393, 11.859], [4.927, 3.757, 11.192], [10.028, 3.893, 9.938], [0.819, 9.331, 6.857], [5.06, 2.552, 16.731], [2.749, 7.837, 8.372], [1.814, 3.294, 6.291], [8.415, 7.726, 9.509], [0.867, 0.104, 12.732], [2.472, 8.232, 14.988], [5.411, 3.343, 13.78], [2.073, 3.965, 12.048], [6.019, 4.172, 6.68], [0.948, 5.666, 8.63], [5.647, 9.715, 12.258], [5.355, 10.408, 10.835], [9.992, 1.498, 7.779], [9.3, 8.565, 11.874], [1.41, 1.772, 5.881], [3.844, 3.351, 10.033], [2.364, 9.515, 6.406], [7.235, 5.285, 6.535], [7.89, 8.474, 14.181], [2.005, 2.381, 12.352], [0.475, 7.882, 9.864], [9.78, 3.906, 11.553], [5.72, 6.88, 11.6], [4.112, 3.984, 8.597], [5.928, 7.349, 8.544], [10.37, 1.303, 6.197], [6.672, 6.102, 10.561], [9.93, 2.32, 12.113], [1.483, 3.366, 7.889], [6.41, 8.297, 12.031], [2.866, 9.653, 10.776], [8.444, 4.277, 12.278], [2.477, 4.082, 10.492], [8.346, 4.826, 5.418], [3.204, 9.452, 17.651], [3.26, 5.548, 21.68], [10.258, 0.297, 21.677], [8.552, 1.957, 19.737], [6.758, 8.076, 21.49], [2.954, 3.026, 15.156], [1.41, 0.586, 15.924], [3.327, 8.241, 19.314], [-0.102, 3.248, 14.823], [1.435, 1.595, 19.83], [-0.055, 8.55, 14.399], [10.259, 4.074, 23.066], [1.582, 9.363, 19.597], [8.507, 2.781, 23.437], [7.139, 4.434, 18.392], [1.509, 1.411, 21.96], [4.905, 1.629, 19.814], [5.008, 8.033, 23.446], [3.26, 4.073, 23.063], [2.7, 3.864, 17.499], [5.01, 1.41, 21.96], [7.77, 2.007, 15.096], [1.519, 6.89, 19.796], [10.393, 1.705, 17.758], [3.257, 2.822, 21.477], [8.632, 0.332, 18.14], [6.781, 1.215, 18.067], [1.513, 5.221, 23.497], [3.259, 0.295, 21.674], [8.509, 6.666, 21.977], [1.508, 2.78, 23.431], [1.632, 5.832, 15.96], [1.428, 5.634, 18.022], [8.509, 10.477, 23.494], [10.26, 5.55, 21.684], [6.87, 8.378, 19.364], [10.258, 9.33, 23.073], [1.528, 0.125, 17.947], [5.071, 6.935, 19.865], [5.009, 2.779, 23.432], [10.251, 2.826, 21.479], [8.614, 5.796, 17.853], [5.009, 5.22, 23.496], [10.328, 8.271, 19.39], [10.25, 8.077, 21.491], [8.506, 8.034, 23.452], [8.543, 6.926, 19.765], [6.758, 2.824, 21.478], [5.162, 9.423, 19.201], [8.508, 1.414, 21.963], [6.574, 2.76, 19.334], [5.011, 6.662, 21.974], [6.76, 4.073, 23.065], [7.482, 9.289, 17.407], [3.353, 6.655, 17.988], [8.242, 6.25, 16.043], [4.812, 0.44, 17.746], [3.259, 9.329, 23.069], [6.761, 5.549, 21.682], [1.51, 10.476, 23.491], [-0.074, 2.933, 19.382], [5.008, 10.476, 23.492], [1.506, 8.034, 23.444], [8.511, 5.222, 23.498], [5.245, 5.638, 18.228], [3.151, 2.909, 19.381], [6.759, 9.328, 23.072], [1.548, 4.186, 19.634], [1.509, 6.663, 21.974], [6.76, 0.296, 21.677], [3.257, 8.073, 21.489], [5.086, 10.564, 15.845], [6.727, 6.954, 17.916], [9.73, 6.5, 13.474], [10.116, 4.385, 17.982], [1.277, 9.87, 14.411], [1.987, 7.582, 12.439], [8.78, 3.053, 13.787], [5.978, 1.683, 14.759], [4.83, 4.096, 19.392], [10.243, 9.613, 17.83], [1.139, 2.602, 15.96], [3.467, 6.759, 15.941], [8.521, 9.617, 19.738], [4.188, 9.139, 14.877], [10.352, 6.945, 17.873], [7.111, 7.899, 15.869], [5.2, 7.677, 15.64], [3.082, 1.46, 17.971], [4.613, 5.07, 16.333], [4.161, 9.187, 12.894], [1.093, 6.822, 14.112]]}, "run_times": ["melt and quench of 2 cells with the learned potential PET-MAD, 64 runs (164 atoms): 2,145 to 4,724 s each on 4 vCPUs (AMD EPYC, Intel Xeon).", "r²SCAN relaxation, 127 runs (164 atoms): 98 to 1,416 s each on 16 vCPUs (AMD EPYC, Intel Xeon).", "HSE06 single point, 4 runs (164 atoms): 370 to 740 s each on 16 vCPUs (AMD EPYC, Intel Xeon)."]}